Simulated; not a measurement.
{"formula": "AgNi(SO4)2", "space_group": "R-3", "property": "surface energy and band edges", "of": {"face": "(0 0 0 1)", "termination": "half a plane of Ag, with O at 0.54 Å beneath it as cut"}, "method": {"name": "r²SCAN on a slab, with HSE06 for the band edges that are marked so", "program": "dft"}, "notes": ["The cut leaves half of one plane on each side, and a face that ends in a whole plane can have very different values.", "The cut breaks 32.3 Ag–O (2.69 to 3.07 Å) bonds per nm², for the two new faces together.", "The slab is bare and stoichiometric. A learned potential (PET-OMat) chose its cut and starting positions, from which r²SCAN relaxed it, with its middle held.", "The remaining notes are on the crystal's structure and ground state.", "r²SCAN can choose the wrong magnetic order, or give one to a crystal that really has none."], "caution": "Some of these results are doubtful; see the notes after them.", "structure": {"cell": {"a": 4.632, "c": 22.037}, "sites": [["Ag", "3a", 0, 0, 0], ["Ni", "3b", 0, 0, 0.5], ["S", "6c", 0, 0, 0.2423], ["O", "6c", 0, 0, 0.3087], ["O", "18f", 0.0176, 0.3126, 0.2205]], "relaxed_in": "r²SCAN", "starting_structure": "a calculated one from the Alexandria database", "slab": {"atoms": 72, "thickness_A": 22.0, "surface_cell": {"a": 4.57, "b": 8.12, "gamma": 90.4}}}, "values": {"surface_energy_J_per_m2": null, "ionisation_energy_eV": null, "electron_affinity_eV": null}, "ground_state": {"method": "r²SCAN", "program": "dft", "energy_above_hull_meV_per_atom": 56, "magnetic_order": "antiferromagnetic"}, "notes_on_the_results": {"notes": ["The slab, or the cell that it's set against, may not have kept the crystal's state of spins and orbitals. So its figures are unreliable, and none is given as a value.", "In r²SCAN+U (U = 2.4 eV on Ni) the crystal has a gap of 0.43 eV. Here it's relaxed and cut without the U, which our slabs keep only for closed shells, or for magnets with a clear gap. The slab's d or f electrons may still have settled in other orbitals than the crystal's, which isn't checked directly.", "The remaining notes are on the crystal's structure and ground state.", "The crystal lies 56 meV per atom above another structure of this formula, one from our own calculations in space group P-1.", "A distortion to a lower symmetry strains the crystal by up to 2.7% and shifts atoms by up to 0.06 Å, which is averaged out in the structure that is given.", "Without a U, the gap in r²SCAN of a compound with moments on an open d shell can be several times too narrow."], "on_the_method": {"known_error": "None applies, since it gives no value."}}, "run_times": {"this_property": ["The learned potential PET-OMat, first guess at the structure, which DFT may not use (24 atoms): 12 s on 4 vCPUs (AMD EPYC).", "The learned potential PET-OMat, screening and relaxations of candidate slabs, 5 runs: from 11 s (at most 96 atoms) to 9.7 min (at most 96 atoms, 8 faces) on 16 vCPUs, summing to 26 min.", "r²SCAN relaxation in a fixed cell, 7 runs (spin-polarised, cell with vacuum): from 1.8 min (72 atoms, 15 k-points, 8 steps) to 22 min (120 atoms, 12 k-points, 7 steps) on 16 vCPUs, summing to 65 min.", "r²SCAN relaxation in a fixed cell (192 atoms, 12 k-points, spin-polarised, cell with vacuum, 18 steps): 35 min on 32 vCPUs (Intel Xeon).", "r²SCAN single point, 10 runs (spin-polarised): from 30 s (24 atoms, 168 k-points) to 18 min (120 atoms, 30 k-points, cell with vacuum) on 16 vCPUs, summing to 48 min.", "r²SCAN single point (192 atoms, 30 k-points, spin-polarised, cell with vacuum): 35 min on 32 vCPUs (Intel Xeon).", "r²SCAN single point with band energies, 4 runs (spin-polarised): from 11 s (24 atoms, 30 k-points, bands at 1 k-point) to 18 min (72 atoms, 84 k-points, bands at 29 k-points, cell with vacuum) on 16 vCPUs (Intel Xeon), summing to 29 min.", "r²SCAN single point with band energies (192 atoms, 30 k-points, bands at 14 k-points, spin-polarised, cell with vacuum): 33 min on 32 vCPUs (Intel Xeon).", "HSE06 single point with band energies (24 atoms, 30 k-points, bands at 3 k-points, spin-polarised): 68 s on 16 vCPUs (Intel Xeon).", "HSE06 single point, 2 runs (48 atoms, spin-polarised, cell with vacuum): 5.3 min (8 k-points) and 9.3 min (15 k-points) on 16 vCPUs (Intel Xeon).", "Together these used 104 vCPU-hours.", "These runs were for 3 cuts of its faces together."]}}